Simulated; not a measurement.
{"formula": "Mg5ZrAu4", "space_group": "P4/mmm", "property": "a calculation that gave no result", "of": {"calculation": "a Mössbauer calculation", "settings": {"element": "Au"}}, "method": {"name": "a Mössbauer calculation, for the crystal as relaxed in r²SCAN", "program": "dft"}, "notes": ["The remaining notes are on the crystal's structure and ground state.", "r²SCAN can give a metal moments that are too large, or that the real one lacks, and can choose the wrong order."], "caution": "The crystal's structure or ground state is in some doubt; see the notes after the results.", "structure": {"cell": {"a": 3.21, "c": 17.967}, "sites": [["Mg", "1a", 0, 0, 0], ["Mg", "2g", 0, 0, 0.1878], ["Mg", "2g", 0, 0, 0.3737], ["Zr", "1d", 0.5, 0.5, 0.5], ["Au", "2h", 0.5, 0.5, 0.0936], ["Au", "2h", 0.5, 0.5, 0.2825]], "relaxed_in": "r²SCAN", "starting_structure": "a calculated one from the Alexandria database"}, "ground_state": {"method": "r²SCAN", "program": "dft", "energy_above_hull_meV_per_atom": 93, "magnetic_order": "antiferromagnetic", "kind_of_order_is_decided_in_this_method": false}, "notes_on_the_results": {"notes": ["The electrons settled in another state when they were calculated again.", "The remaining notes are on the crystal's structure and ground state.", "The magnetic order is undecided, since the lowest states are too close to rank with confidence.", "In its magnetic order, a distortion strains the crystal by up to 0.2% and shifts atoms by up to 0.03 Å, which is averaged out in the structure that is given."]}, "run_times": {"this_calculation": ["r²SCAN single point with electric field gradients, 3 runs (40 atoms, spin-polarised, 800 eV cutoff): from 5.2 min (84 k-points) to 11 min (132 k-points) on 16 vCPUs, summing to 26 min."]}}